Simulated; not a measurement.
{"formula": "Sr3Cr2O8", "space_group": "R-3m", "property": "relaxed structure and ground state", "method": {"name": "PBE", "program": "dft", "in_general": "The crystal is relaxed with density functional theory in a plane-wave PAW code, using PBE, a GGA functional, with spin. DFT starts from a learned potential's guess (PET-MAD or PET-OMat) where that lies near the starting structure, and from the starting structure too where the guess goes far. A few collinear magnetic orders are tried wherever a moment survives, and the relaxation keeps the starting symmetry unless such an order lowers it. All this is at 0 K, for perfectly ordered crystals, without zero-point energy, spin–orbit coupling, a Hubbard U or long-range dispersion forces.", "caveats": ["The ground state's runs didn't search the filling of the open d or f shell, so a state of lower energy, perhaps with a gap, may have been missed."]}, "caution": "Some of these results are doubtful; see the notes after them.", "structure": {"cell": {"a": 5.628, "c": 20.274}, "sites": [["Sr", "3a", 0, 0, 0], ["Sr", "6c", 0, 0, 0.2032], ["Cr", "6c", 0, 0, 0.4059], ["O", "6c", 0, 0, 0.3227], ["O", "18h", 0.1681, 0.8319, 0.1014]], "relaxed_in": "PBE", "starting_structure": "a measured one from the Crystallography Open Database", "before_relaxation": {"space_group": "R-3m", "cell": {"a": 5.562, "c": 20.221}, "sites": [["Sr", "3a", 0, 0, 0], ["Sr", "6c", 0, 0, 0.203], ["Cr", "6c", 0, 0, 0.405], ["O", "6c", 0, 0, 0.323], ["O", "18h", 0.164, 0.836, 0.103]]}}, "values": {"volume_Å3_per_atom": 14.26, "density_g_per_cm3": 4.43, "formation_energy_eV_per_atom": -2.503, "band_gap_eV": 0.0, "magnetic_order": "ferromagnetic", "net_spin_moment_μB_per_formula_unit": 2.0, "largest_atomic_spin_moment_μB": 0.73}, "measured": ["Measured at an unlisted temperature: a = 5.562 Å and c = 20.221 Å (Cuno and Müller-Buschbaum, Zeitschrift für anorganische und allgemeine Chemie, 1989; COD 2002131). The relaxed volume is 2.7% larger. In the measured cell, the relaxed fractional coordinates put every atom within 0.06 Å of its measured place."], "notes_on_the_results": {"notes": ["Relaxed Sr₃Cr₂O₈: space group R-3m, 13 atoms in the primitive cell, 14.26 Å³ per atom, 4.43 g/cm³", "Neighbours: Sr1 has 12 O (6 at 2.63 and 6 at 3.26 Å) [distorted SrO₁₂ icosahedron]. Sr2 has 10 O (1 at 2.42, 3 at 2.64 and 6 at 2.87 Å). Cr has 4 O (1 at 1.69 and 3 at 1.71 Å) [CrO₄ tetrahedron]. O1 has 1 Cr at 1.69 Å and 4 Sr (1 at 2.42 and 3 at 3.26 Å). O2 has 1 Cr at 1.71 Å and 4 Sr (1 at 2.63, 1 at 2.64 and 2 at 2.87 Å). The shortest Sr–Cr distance is 3.45 Å, Sr–Sr 3.57 Å and Cr–Cr 3.82 Å.", "Formation energy: −2.503 eV per atom, from fcc Sr (space group Fm-3m), antiferromagnetic bcc Cr (space group Im-3m) and O₂ molecules.", "Magnetism: ferromagnetic, with a net moment of 2.00 μB per formula unit (μ₀M = 0.126 T). The moments within atomic spheres, whose radii are about 0.4 of each atom's shortest bond and so grow with it, are Cr 0.73 μB.", "This is the lowest state found from 18 collinear starts. On the structure relaxed from parallel spins, rougher runs with fewer k-points give the states these energies in meV per Cr, by the share of Cr–Cr pairs that are opposed: parallel, 0; none at 3.82 Å and all at 4.38 Å, +10.1; all at 3.82 Å and none at 4.38 Å, +11.0; all at 3.82 Å and all at 4.38 Å, +15.7. With the full k-points, and relaxed only where that promised a gain, the best other state lies 9.8 meV per Cr higher. The list leaves out further states, from +16.6 up.", "The Cr ions lie on a symmetry axis with their d level partly filled. Uniform strains that split it led to no clearly lower state, but no run started from a Jahn–Teller distortion that alternates from ion to ion. So PBE could have missed a gap that needs such a distortion, or an order of the orbitals or charges.", "Band gap (PBE): none, so it is a metal. The density of states at the Fermi level, averaged over about 0.1 eV, is 0.76 per eV per atom. Its spin polarisation is 100%, in favour of the majority spin. It is a half-metal: the minority spin has a gap of 3.43 eV, with the Fermi level 2.70 eV above the gap's lower edge."]}, "run_times": {"this_calculation": ["PBE single point, 17 runs: from 2 s (13 atoms, 108 k-points, light settings) to 25 s (13 atoms, 108 k-points, spin-polarised, light settings) on 4 vCPUs, summing to 3.1 min.", "PBE single point, 8 runs (spin-polarised): from 4 s (26 atoms, 54 k-points, light settings) to 31 s (26 atoms, 392 k-points) on 16 vCPUs, summing to 1.8 min.", "PBE relaxation, 3 runs (13 atoms, spin-polarised): from 17 s (245 k-points, 6 steps) to 54 s (240 k-points, 8 steps) on 16 vCPUs (AMD EPYC), summing to 99 s.", "PBE single point with band energies, 3 runs (13 atoms, 784 k-points, spin-polarised): from 15 s (bands at 154 k-points) to 21 s (bands at 11 k-points) on 16 vCPUs, summing to 55 s.", "Together these used 82 vCPU-minutes."]}}